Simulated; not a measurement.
{"formula": "BaSr2MnS4", "space_group": "Cmcm", "property": "electric field gradients and quadrupole couplings", "method": {"name": "r²SCAN+rVV10", "program": "dft", "known_error": "In our tests on 74 crystals, none a known magnet or with a U, 83 quadrupole couplings lay typically 10% from the measured ones, but small ones can be far off, and in four salts with nearly degenerate d orbitals Fe's Mössbauer splittings were mostly 1.6 to 3 times too large."}, "notes": ["The gradients are for atoms at rest. Vzz is the tensor's principal value of largest size. A coupling is the size of eQVzz/h, for the isotope's tabulated quadrupole moment Q (Stone, IAEA, INDC(NDS)-0833, 2021). A site's number counts its element's sites in the structure's order.", "The gradients are those of the magnetic state, whose order, uneven filling of the orbitals or slight distortion can give a site a gradient or an asymmetry that the structure's symmetry forbids. Where it makes a site's atoms differ, the largest is given. An NQR line leaves out the hyperfine field of that order, which would split it.", "The remaining notes are on the crystal's structure and ground state.", "Without a U, the gap in r²SCAN+rVV10 of a compound with moments on an open d shell can be several times too narrow.", "r²SCAN+rVV10 can choose the wrong magnetic order, or give one to a crystal that really has none."], "values": {"sites": {"Ba": {"Vzz_1e21_V_per_m2": 2.6, "asymmetry": 0.52, "isotope": "137Ba", "quadrupole_coupling_size_MHz": 14.8, "highest_NQR_line_MHz": 7.75}, "Sr": {"Vzz_1e21_V_per_m2": 2.36, "asymmetry": 0.18, "isotope": "87Sr", "quadrupole_coupling_size_MHz": 17.4, "highest_NQR_line_MHz": 2.9}, "Mn": {"Vzz_1e21_V_per_m2": -1.18, "asymmetry": 0.58, "Vzz_axis": "along c", "isotope": "55Mn", "quadrupole_coupling_size_MHz": 9.42, "highest_NQR_line_MHz": 2.67}, "S1": {"Vzz_1e21_V_per_m2": 3.81, "asymmetry": 0.13, "isotope": "33S", "quadrupole_coupling_size_MHz": 6.39, "highest_NQR_line_MHz": 3.2}, "S2": {"Vzz_1e21_V_per_m2": 4.57, "asymmetry": 0.73, "isotope": "33S", "quadrupole_coupling_size_MHz": 7.67, "highest_NQR_line_MHz": 4.16}, "S3": {"Vzz_1e21_V_per_m2": 2.03, "asymmetry": 0.07, "isotope": "33S", "quadrupole_coupling_size_MHz": 3.41, "highest_NQR_line_MHz": 1.7}}}, "structure": {"cell": {"a": 4.191, "b": 14.064, "c": 14.505}, "sites": [["Ba", "4c", 0, 0.1114, 0.25], ["Sr", "8f", 0, 0.3685, 0.0507], ["Mn", "4c", 0, 0.8414, 0.25], ["S", "4a", 0, 0, 0], ["S", "4c", 0, 0.4329, 0.25], ["S", "8f", 0, 0.2675, 0.6258]], "relaxed_in": "r²SCAN+rVV10", "starting_structure": "a calculated one from the Alexandria database"}, "ground_state": {"method": "r²SCAN+rVV10", "program": "dft", "energy_above_hull_meV_per_atom": 41, "magnetic_order": "antiferromagnetic"}, "notes_on_the_results": {"notes": ["By Löwdin's projections, Mn's d orbitals hold 5.39 electrons, and dxy + dx²−y² − (dxz + dyz)/2 − dz² is −0.01, with z along the axis of Vzz. These counts move charge from anions to cations, so they compare only between sites with like neighbours, and to about 0.03 electron. A positive imbalance makes Vzz more positive, but uneven p orbitals, which aren't counted, often outweigh it."]}, "run_times": {"this_property": ["r²SCAN+rVV10 single point with electric field gradients (32 atoms, 48 k-points, spin-polarised): 43 s on 16 vCPUs (AMD EPYC).", "r²SCAN+rVV10 single point (32 atoms, 48 k-points, spin-polarised): 62 s on 16 vCPUs (AMD EPYC).", "Together these used 28 vCPU-minutes."]}}